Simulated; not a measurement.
{"material": "amorphous SiO₂/largely crystalline HfO₂ with an oxide layer of 75% Zr and 25% Dy", "family": "dipole layers between amorphous silica and largely crystalline hafnia", "design": {"dopant": "Dy", "codopant": "Zr", "share": 75}, "added_cations_1e14_per_cm2": {"Dy": 1.81, "Zr": 5.44}, "method": "Learned potentials made this structure. NEP89 quenched the two films, and PET-MAD relaxed them, and then, with every mass set to 25 u, melted the middle of the stack at 5000 K, held it at 3200 K for 4.5 ps, cooled it to 1400 K in 9 ps and then to 100 K, and relaxed it. r²SCAN in our DFT code at 500 eV (PAW, Γ point, dipole correction) then relaxed it for up to 12 steps, towards 0.12 eV/Å. Atoms tagged 0 stayed where the potentials put them, and those tagged 2 moved as one body. The undoped stacks' and crystalline oxides' values were calculated beforehand in our DFT code, with the same PAW files. A threshold shift is the vacuum step of a blank, which is the same stack with a layer of HfO₂, less this stack's. The learned potential is poor for open 4f shells, so it melted Y in place of Dy, and only the DFT relaxation tells the two apart. There Dy is trivalent, with its 4f electrons held in the core, so their levels are left out of the gap.", "check_against_measurements": "This method missed its check: for six elements, differences between mean shifts were 0.32 V off, where 0.25 was allowed and predicting no change gives 0.44. That supports a large change's direction, and not its size. The other quantities are unchecked. Measured with Dy alone, in other stacks: about −0.25 V from a 1 nm cap, of which an unknown share reached the interface (Van Elshocht et al., Journal of Vacuum Science and Technology B 27, 209, 2009). No measured shift was compared for Zr.", "limits": "There is no silicon channel, gate metal or fixed charge, and the layer was put at the interface by hand. The potentials have no explicit long-range electrostatics. PET-MAD's energies favour large dipoles more than r²SCAN's do, so it probably exaggerates differences between layers. The slab's free faces can set its gap. The melt's height is fixed by an assumed volume for each oxide, which the added thickness mostly repeats.", "note": "This is one small glass. Its step scatters from glass to glass by 0.6 to 1.2 V, depending on the layer, so only the mean of many is a prediction. A state's shares are as our DFT code divides it among the atoms, and another division would give other shares.", "caution": "Some of these results are doubtful; see the notes after them.", "zero_of_the_shifts": "The blank only adds HfO₂ to HfO₂, which should shift nothing, yet its vacuum step lies 0.26 ± 0.05 V from that of the stack with no layer, for an unknown cause. So the zero of these shifts is unsure by about that much, and those from the blank were mostly more negative than the measured ones. This layer's mean shift is negative from the blank and positive from the stack with no layer, so the calculation doesn't show which way it moves a threshold.", "threshold_shift_of_all_cells_V": {"mean": -0.199, "standard_error": 0.063, "cells": 128, "mean_from_the_stack_with_no_layer": 0.065}, "r2SCAN": {"vacuum_step_hafnia_less_silica_eV": -1.543, "slab_gap_eV": 4.39, "highest_filled_state_shares": {"Si": 0.03, "O": 0.95, "Hf": 0.0, "Zr": 0.01, "Dy": 0.0}, "lowest_empty_state_shares": {"Si": 0.0, "O": 0.39, "Hf": 0.6, "Zr": 0.0, "Dy": 0.0}, "threshold_shift_V": -0.323, "largest_force_left_eV_per_angstrom": 0.11, "dopants": {"Dy": {"effective_coordination_number": 6.19, "oxygen_bond_angstrom": 2.268, "share_of_its_oxygens_on_Si": 0.27, "share_of_its_oxygens_on_Hf": 0.64}, "Zr": {"effective_coordination_number": 4.81, "oxygen_bond_angstrom": 2.042, "share_of_its_oxygens_on_Si": 0.56, "share_of_its_oxygens_on_Hf": 0.32}}, "Si_O_Si_bridges": 40, "oxygens_on_one_Si": 16, "O_O_bonds": 0}, "structure_from_the_learned_potentials": {"cell_angstrom": [10.5, 10.5, 29.0], "elements": "Si O O O O Si O Si O O O O O O O O Si O O O O Si Si O Si Si Si Si O O O O O O O O O Si O O O Si Si O O O Si O Si Si Si Si O O Si O O O O O O O Si Si O O Si Si O Si O O O O O O O Hf O O O O O O Hf Hf Hf Hf Hf Hf Hf O O Hf Hf Hf Hf Hf Hf Hf Hf Hf Hf O O O O O Hf O O O Hf O O Hf O O O O O O O O O O O O O Hf O O Hf O O O O O Hf O O O O O Zr O Zr O Zr O Dy O O Dy Zr O O O Zr O O O O O O Zr O", "tags": "00000110011001011111111110001000100000011011111001110100100101001111111022111212111212111222212111111221221221112122111222122212221122221112211211111111111111111111111", "positions_angstrom": [[9.438, 1.567, 7.247], [3.667, 6.087, 7.406], [10.252, 8.343, 5.626], [7.912, 2.169, 7.399], [0.241, 3.894, 8.528], [1.975, 8.44, 13.598], [8.803, 8.445, 12.925], [0.986, 3.529, 7.154], [6.335, 0.138, 7.161], [5.732, 6.736, 12.158], [5.23, 1.014, 11.429], [3.45, 8.221, 8.929], [4.907, 9.695, 5.269], [5.582, 8.964, 10.785], [9.073, 8.654, 8.125], [3.224, 7.666, 14.286], [8.422, 3.641, 11.723], [7.381, 10.383, 12.159], [1.016, 5.68, 10.398], [0.713, 1.546, 11.131], [2.277, 10.01, 13.77], [6.114, 7.436, 10.685], [8.891, 9.853, 12.152], [0.844, 4.444, 14.724], [10.264, 5.02, 9.556], [6.342, 1.71, 7.516], [2.511, 9.424, 8.339], [1.383, 8.343, 5.83], [9.512, 10.223, 10.655], [2.467, 2.821, 7.277], [5.47, 8.047, 7.21], [5.261, 2.635, 6.7], [7.573, 4.753, 12.486], [9.355, 0.16, 6.466], [1.267, 4.969, 6.48], [10.402, 2.577, 6.391], [9.43, 6.233, 8.866], [3.481, 10.419, 5.681], [10.253, 1.352, 8.641], [1.614, 10.198, 9.466], [5.38, 6.63, 9.468], [2.72, 5.62, 6.16], [4.674, 4.763, 16.238], [9.243, 4.283, 10.518], [5.904, 1.85, 9.057], [5.166, 9.484, 13.288], [0.63, 6.88, 11.441], [7.583, 8.795, 5.881], [6.082, 9.27, 6.346], [5.982, 2.228, 10.612], [5.808, 10.096, 11.926], [9.073, 7.677, 9.431], [2.229, 6.995, 5.396], [7.529, 2.432, 11.071], [9.071, 9.065, 6.537], [2.196, 9.582, 5.111], [10.349, 6.226, 12.687], [1.453, 8.596, 7.436], [3.56, 4.339, 5.493], [7.677, 7.598, 10.262], [3.37, 10.364, 7.321], [10.255, 7.906, 10.527], [4.518, 7.212, 8.218], [3.714, 2.834, 6.18], [9.849, 0.299, 13.124], [5.289, 5.596, 14.939], [0.044, 1.716, 12.597], [6.508, 2.489, 15.299], [1.799, 7.816, 12.107], [0.271, 0.523, 9.934], [5.24, 3.607, 10.963], [3.457, 1.497, 5.25], [0.338, 9.906, 21.863], [3.842, 2.132, 22.071], [8.465, 8.074, 15.781], [0.151, 8.736, 18.144], [5.583, 0.682, 19.978], [7.341, 0.66, 23.451], [5.625, 3.37, 20.169], [7.336, 9.906, 21.864], [3.797, 2.972, 18.367], [5.7, 8.676, 20.147], [2.088, 3.484, 20.294], [5.588, 7.066, 23.882], [7.303, 4.599, 19.735], [3.84, 0.658, 23.45], [9.188, 1.997, 17.411], [7.339, 9.98, 19.69], [1.865, 7.534, 18.421], [2.089, 8.497, 22.347], [9.09, 3.25, 22.367], [9.087, 4.624, 23.836], [2.09, 1.81, 23.887], [9.063, 7.343, 17.631], [5.589, 8.496, 22.347], [0.284, 10.015, 19.729], [2.551, 1.542, 17.454], [5.706, 2.037, 18.482], [5.688, 7.24, 18.577], [3.844, 4.532, 19.711], [3.866, 9.943, 19.614], [7.338, 5.916, 23.461], [3.838, 5.917, 23.461], [3.857, 8.262, 18.401], [9.088, 7.065, 23.882], [5.588, 9.871, 23.814], [7.308, 8.601, 18.132], [2.087, 4.624, 23.836], [5.59, 3.248, 22.368], [3.087, 4.416, 16.066], [0.003, 6.289, 18.724], [0.715, 1.849, 16.568], [0.338, 5.916, 23.46], [9.652, 6.017, 16.135], [3.837, 4.656, 21.882], [0.34, 0.66, 23.45], [7.269, 0.694, 17.991], [5.524, 8.537, 15.765], [4.789, 5.596, 17.626], [0.338, 4.658, 21.88], [5.589, 4.625, 23.835], [7.339, 4.658, 21.881], [2.051, 8.735, 20.218], [0.339, 2.135, 22.071], [9.092, 9.869, 23.815], [2.088, 7.066, 23.88], [3.539, 4.297, 13.09], [3.839, 7.38, 22.065], [0.338, 7.379, 22.063], [9.089, 8.495, 22.347], [9.124, 3.912, 20.303], [5.497, 5.904, 20.013], [2.091, 3.249, 22.367], [9.09, 1.808, 23.889], [7.339, 7.379, 22.064], [7.341, 2.134, 22.073], [9.559, 0.935, 19.156], [8.035, 2.573, 15.813], [0.461, 4.599, 19.759], [5.592, 1.809, 23.889], [2.09, 9.871, 23.815], [2.348, 5.818, 19.374], [9.037, 8.916, 20.247], [3.834, 9.905, 21.862], [0.678, 0.224, 15.235], [6.01, 0.941, 15.405], [0.887, 5.059, 16.539], [5.579, 3.372, 16.4], [2.456, 3.36, 14.349], [4.347, 0.471, 17.766], [4.054, 10.312, 15.233], [2.099, 0.555, 19.224], [7.605, 6.144, 18.454], [7.336, 9.875, 16.195], [5.13, 7.511, 14.139], [0.084, 3.701, 17.991], [1.12, 1.849, 13.781], [0.603, 8.342, 14.526], [9.547, 7.113, 14.271], [9.504, 2.915, 12.693], [7.484, 3.14, 18.399], [9.375, 0.241, 16.183], [2.132, 10.162, 16.479], [6.071, 3.014, 13.862], [3.253, 1.837, 15.497], [5.519, 4.509, 12.683], [1.84, 6.776, 16.657]]}, "structure_after_r2SCAN": {"cell_angstrom": [10.5, 10.5, 29.0], "elements": "Si O O O O Si O Si O O O O O O O O Si O O O O Si Si O Si Si Si Si O O O O O O O O O Si O O O Si Si O O O Si O Si Si Si Si O O Si O O O O O O O Si Si O O Si Si O Si O O O O O O O Hf O O O O O O Hf Hf Hf Hf Hf Hf Hf O O Hf Hf Hf Hf Hf Hf Hf Hf Hf Hf O O O O O Hf O O O Hf O O Hf O O O O O O O O O O O O O Hf O O Hf O O O O O Hf O O O O O Zr O Zr O Zr O Dy O O Dy Zr O O O Zr O O O O O O Zr O", "tags": "00000110011001011111111110001000100000011011111001110100100101001111111022111212111212111222212111111221221221112122111222122212221122221112211211111111111111111111111", "positions_angstrom": [[9.438, 1.567, 7.247], [3.667, 6.087, 7.406], [10.252, 8.343, 5.626], [7.912, 2.169, 7.399], [0.241, 3.894, 8.528], [2.179, 8.606, 13.44], [8.854, 8.506, 12.817], [0.986, 3.529, 7.154], [6.335, 0.138, 7.161], [5.837, 6.922, 12.112], [5.342, 1.195, 11.458], [3.45, 8.221, 8.929], [4.907, 9.695, 5.269], [5.699, 9.148, 10.729], [9.073, 8.654, 8.125], [3.427, 7.812, 14.12], [8.512, 3.742, 11.672], [7.5, 10.56, 12.156], [1.202, 5.827, 10.221], [0.738, 1.638, 11.093], [2.49, 10.173, 13.683], [6.185, 7.6, 10.634], [8.978, 9.941, 12.123], [1.03, 4.636, 14.61], [10.393, 5.092, 9.531], [6.342, 1.71, 7.516], [2.511, 9.424, 8.339], [1.383, 8.343, 5.83], [9.575, 10.269, 10.631], [2.467, 2.821, 7.277], [5.47, 8.047, 7.21], [5.261, 2.635, 6.7], [7.676, 4.925, 12.338], [9.355, 0.16, 6.466], [1.267, 4.969, 6.48], [10.402, 2.577, 6.391], [9.43, 6.233, 8.866], [3.481, 10.419, 5.681], [10.253, 1.352, 8.641], [1.655, 10.238, 9.463], [5.423, 6.729, 9.483], [2.72, 5.62, 6.16], [4.889, 4.94, 16.085], [9.57, 4.356, 10.661], [5.892, 1.854, 9.045], [5.328, 9.629, 13.256], [0.848, 7.019, 11.293], [7.583, 8.795, 5.881], [6.082, 9.27, 6.346], [6.043, 2.373, 10.55], [5.933, 10.266, 11.892], [9.134, 7.697, 9.418], [2.229, 6.995, 5.396], [7.614, 2.617, 10.894], [9.071, 9.065, 6.537], [2.196, 9.582, 5.111], [10.623, 6.37, 12.572], [1.453, 8.596, 7.436], [3.56, 4.339, 5.493], [7.749, 7.69, 10.252], [3.37, 10.364, 7.321], [10.369, 7.982, 10.426], [4.518, 7.212, 8.218], [3.714, 2.834, 6.18], [9.976, 0.347, 13.096], [5.479, 5.738, 14.768], [0.077, 1.802, 12.562], [6.695, 2.669, 15.076], [1.997, 8.012, 11.927], [0.322, 0.573, 9.925], [5.315, 3.772, 10.836], [3.457, 1.497, 5.25], [0.662, 10.298, 21.626], [4.166, 2.524, 21.834], [8.71, 8.311, 15.596], [0.443, 9.075, 17.916], [5.919, 1.03, 19.764], [7.665, 1.052, 23.215], [5.942, 3.746, 19.935], [7.66, 10.298, 21.628], [4.081, 3.287, 18.19], [6.013, 9.038, 19.893], [2.409, 3.866, 20.071], [5.912, 7.459, 23.646], [7.615, 4.956, 19.498], [4.164, 1.05, 23.214], [9.402, 2.266, 17.197], [7.716, 10.376, 19.443], [2.178, 7.894, 18.152], [2.413, 8.889, 22.111], [9.414, 3.642, 22.13], [9.411, 5.016, 23.6], [2.414, 2.202, 23.65], [9.362, 7.683, 17.438], [5.913, 8.889, 22.11], [0.583, 10.346, 19.505], [2.803, 1.876, 17.304], [5.989, 2.385, 18.278], [6.0, 7.605, 18.313], [4.164, 4.911, 19.467], [4.196, 10.272, 19.397], [7.662, 6.308, 23.225], [4.162, 6.309, 23.225], [4.163, 8.589, 18.182], [9.412, 7.458, 23.646], [5.912, 10.263, 23.578], [7.65, 8.97, 17.925], [2.411, 5.016, 23.599], [5.914, 3.641, 22.131], [3.302, 4.576, 15.918], [0.326, 6.626, 18.494], [0.946, 2.057, 16.442], [0.662, 6.308, 23.224], [9.928, 6.274, 15.998], [4.161, 5.049, 21.646], [0.664, 1.052, 23.214], [7.502, 1.04, 17.702], [5.77, 8.673, 15.753], [5.071, 5.824, 17.434], [0.662, 5.05, 21.644], [5.913, 5.017, 23.599], [7.663, 5.05, 21.644], [2.352, 9.079, 19.976], [0.663, 2.527, 21.835], [9.416, 10.261, 23.579], [2.412, 7.458, 23.644], [3.642, 4.492, 12.935], [4.163, 7.772, 21.829], [0.662, 7.772, 21.827], [9.413, 8.888, 22.111], [9.433, 4.274, 20.073], [5.804, 6.285, 19.764], [2.415, 3.641, 22.131], [9.414, 2.201, 23.652], [7.663, 7.772, 21.828], [7.665, 2.526, 21.836], [9.67, 1.164, 18.99], [8.228, 2.747, 15.584], [0.78, 4.956, 19.54], [5.916, 2.201, 23.653], [2.414, 10.263, 23.579], [2.655, 6.157, 19.081], [9.362, 9.217, 20.03], [4.158, 10.297, 21.626], [0.928, 0.389, 15.155], [6.188, 1.129, 15.166], [1.192, 5.35, 16.385], [5.805, 3.549, 16.22], [2.591, 3.517, 14.181], [4.603, 0.796, 17.581], [4.26, 10.482, 15.18], [2.365, 0.922, 19.063], [7.901, 6.491, 18.225], [7.597, 10.141, 15.958], [5.34, 7.688, 14.091], [0.405, 3.987, 17.812], [1.204, 2.007, 13.688], [0.794, 8.499, 14.336], [9.752, 7.23, 14.127], [9.427, 2.891, 12.72], [7.786, 3.482, 18.172], [9.624, 0.456, 16.069], [2.378, 10.378, 16.43], [6.205, 3.215, 13.667], [3.43, 2.008, 15.306], [5.615, 4.73, 12.522], [2.147, 7.075, 16.419]]}, "notes_on_the_results": {"known_limit": "Where our DFT code holds a lanthanide's 4f shell in the core, it uses pslibrary's PAW files with an added f projector. That projector was set by agreement with VASP, so a repeat in VASP isn't wholly independent. "}, "run_times": ["melt and quench of 2 cells with the learned potential PET-MAD, 64 runs (167 atoms): 2,020 to 5,222 s each on 4 vCPUs (AMD EPYC, Intel Xeon).", "r²SCAN relaxation in our DFT code, 128 runs (167 atoms): 122 to 805 s each on 16 vCPUs (AMD EPYC, Intel Xeon).", "HSE06 single point in our DFT code, 4 runs (167 atoms): 458 to 646 s each on 16 vCPUs (AMD EPYC)."]}